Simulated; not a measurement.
{"material": "YAgSb2", "space_group": "P4/nmm (129)", "method": "Plane-wave PAW DFT in our DFT code, on a perfect, fully ordered crystal, which may really be disordered, or stable only at another pressure or temperature. The main method, r²SCAN, relaxed it at 0 K within its space group, and searched its primitive cell for a lower electronic or magnetic state. Its Fermi surface is in r²SCAN, PBEsol, LAK (the meta-GGA of Lebeda, Aschebrock and Kümmel), HSE06 and r²SCAN with spin–orbit coupling, all from that structure and any moments, with no further search. Spin–orbit coupling is left out unless it's named. The interpolated bands were cut into sheets at a row of energies, for a thermal mean at 295 K, and Chambers's formula was summed over the electrons' semiclassical orbits on them, without magnetic breakdown. Except in any section on phonons, the scattering isn't calculated. Every state is assumed to have either the same mean free path λ or the same relaxation time, whose size then cancels from the weak-field Hall coefficient. In r²SCAN, LAK, HSE06 and r²SCAN with spin–orbit coupling the sheets are the program's coarser ones, since the run with the usual ones failed. The Hall tensors for assumed scattering in r²SCAN, LAK, HSE06 and r²SCAN with spin–orbit coupling, at 295 K, and any bands' parts of them, come instead from further runs, in which our own code summed the weak-field limit of Chambers's formula over the sheets' triangles, with no orbits. Those sheets were cut at the usual accuracy, though in LAK, HSE06 and r²SCAN with spin–orbit coupling without the program's optional refinement.", "definitions": "The Hall tensor R is that of E = (R B) × J, and is negative for electrons. Its mean is a third of its trace. The Hall density is 1/|eR|, from that mean, and counts the carriers only for a single round pocket. ρλ is the resistivity times an equal path, and its mean is that of the mean conductivity. The Hall mobility is the size of the mean R over the mean resistivity, so in an anisotropic metal it mixes directions. It's left out where the anisotropy is extreme, or puts it above the mobility for every choice of axes. The ballistic conductance is per area of the named plane. x lies along a, y in the plane of a and b, and z at right angles to both.", "tests": "Our tests, as shares of a Hall tensor's largest component (or of 0.5e-10 m³/C, if that is more), for assumed scattering: in the main method, finer meshes and sheets moved about 4,000 metals' tensors at 0 K by a median 0.3%, about one in 100 by over 10%, and the worst by 56%. Our own sum over the triangles stands in for the orbits where the usual sheets failed, where ρλ differs over tenfold between directions, or where the tensors at 0 and 295 K lie very far apart. In PBEsol, VASP with BoltzTraP2 repeated 131 cells of up to 8 atoms within a median 2.5% for equal paths and 5% for equal times, though a tenth were over about 20% off, and the worst 73%. The finer settings moved the mean transverse magnetoresistance at 100 T nm by a median 0.3% of itself and up to 20%, where it's over 0.001%. HSE06's k-mesh is twice as coarse as the others', and neither it nor the phonons' meshes were tested.", "lab_check": "Our Hall coefficients missed their lab check, which was fixed beforehand for equal paths. In 15 nonmagnetic compounds at room temperature, two of them silicides and none an aluminide, the main method's differed from the measured ones by a median 59%, with one sign wrong, and 5 of 14 elements' signs were wrong too. For equal times the compounds' differed by 57%, with no sign wrong. With the phonons' own scattering they differed by 39%, with no sign wrong, in the 14 that gave a value. Most of the measurements are of films or were read off figures, and three doubtful ones were left out. Other studies of three of our worst misses, which we looked for only afterwards, differ from those used by up to tenfold and lie nearer to ours, so these figures may overstate our errors up to twofold.", "doubts": ["Some of these results are doubtful; see the notes after them."], "with_the_phonons'_scattering": "Its phonons weren't calculated, so its stability is unchecked too.", "Hall_coefficient_at_295_K_for_assumed_scattering_1e-10_m3_C": {"r²SCAN": {"equal_mean_free_paths": {"field along a": -3.45, "field along c": 1.24, "mean": -1.89}, "equal_relaxation_times": {"field along a": -19.8, "field along c": -1.01, "mean": -13.5}}, "PBEsol": {"equal_mean_free_paths": {"field along a": -1.25, "field along c": 1.65, "mean": -0.287}, "equal_relaxation_times": {"field along a": -12.4, "field along c": -0.564, "mean": -8.45}}, "LAK": {"equal_mean_free_paths": {"field along a": -3.17, "field along c": 1.43, "mean": -1.63}, "equal_relaxation_times": {"field along a": -17.6, "field along c": -0.936, "mean": -12.0}}, "HSE06": {"equal_mean_free_paths": {"field along a": -7.32, "field along c": 0.828, "mean": -4.6}, "equal_relaxation_times": {"field along a": -25.3, "field along c": -1.22, "mean": -17.3}}, "r²SCAN with spin–orbit coupling": {"equal_mean_free_paths": {"field along a": -18.3, "field along c": -0.33, "mean": -12.3}, "equal_relaxation_times": {"field along a": -31.8, "field along c": -2.34, "mean": -22.0}}}, "its_mean_for_equal_paths": {"sign": "All 5 methods with a value have it negative, though they share that assumption.", "range_across_methods_1e-10_m3_C": 12.0, "as_percent_of_their_mean_size": 290.0}, "from_that_mean": {"r²SCAN": {"sign": "as of electrons", "Hall_density_1e22_per_cm3": 3.31, "Hall_density_per_atom": 0.815, "Hall_mobility_for_each_nm_of_path_cm2_V_s": 0.777}, "PBEsol": {"sign": "as of electrons", "Hall_density_1e22_per_cm3": 21.8, "Hall_density_per_atom": 5.37, "Hall_mobility_for_each_nm_of_path_cm2_V_s": 0.127}, "LAK": {"sign": "as of electrons", "Hall_density_1e22_per_cm3": 3.82, "Hall_density_per_atom": 0.942, "Hall_mobility_for_each_nm_of_path_cm2_V_s": 0.672}, "HSE06": {"sign": "as of electrons", "Hall_density_1e22_per_cm3": 1.36, "Hall_density_per_atom": 0.334, "Hall_mobility_for_each_nm_of_path_cm2_V_s": 1.84}, "r²SCAN with spin–orbit coupling": {"sign": "as of electrons", "Hall_density_1e22_per_cm3": 0.506, "Hall_density_per_atom": 0.125, "Hall_mobility_for_each_nm_of_path_cm2_V_s": 4.39}}, "by_band_in_r²SCAN_for_equal_paths": {"about": "The bands near the Fermi level, upwards in energy, but for those with next to no part. Two that a screw axis sticks together on a face of the zone count as one.", "bands": [{"percent_of_the_conductivity": 32.6, "part_of_the_mean_Hall_coefficient_1e-10_m3_C": 11.7}, {"percent_of_the_conductivity": 67.4, "part_of_the_mean_Hall_coefficient_1e-10_m3_C": -13.5}]}, "magnetoresistance": {"about": "The rise of the resistivity in a field, in % and to no finer than 0.001, for equal paths. It depends only on the field times the path. A mean is over fields and currents along x, y and z. These values have no lab check.", "transverse_mean": {"r²SCAN": {"100 T nm": 3.8, "1000 T nm": 100.0}, "PBEsol": {"100 T nm": 3.9, "1000 T nm": 100.0}, "LAK": {"100 T nm": 3.8, "1000 T nm": 100.0}, "HSE06": {"100 T nm": 3.8, "1000 T nm": 100.0}, "r²SCAN with spin–orbit coupling": {"100 T nm": 3.8, "1000 T nm": 93.0}}, "longitudinal_mean": {"r²SCAN": {"100 T nm": 2.4, "1000 T nm": 33.0}, "PBEsol": {"100 T nm": 2.5, "1000 T nm": 34.0}, "LAK": {"100 T nm": 2.5, "1000 T nm": 33.0}, "HSE06": {"100 T nm": 2.4, "1000 T nm": 33.0}, "r²SCAN with spin–orbit coupling": {"100 T nm": 2.5, "1000 T nm": 33.0}}, "in_r²SCAN_at_100_T_nm": {"field along x": {"current along x": 1.4, "current along y": 1.9, "current along z": 6.6}, "field along y": {"current along x": 1.9, "current along y": 1.4, "current along z": 6.6}, "field along z": {"current along x": 2.9, "current along y": 2.9, "current along z": 4.4}}}, "Fermi_surface": {"r²SCAN": {"rho_lambda_1e-16_ohm_m2": {"along a": 17.9, "along c": 82.9, "mean": 24.3}, "mean_speed_1e5_m_s": 10.1, "ballistic_conductance_1e15_S_m2": {"(001)": 0.125, "(100)": 0.39, "(110)": 0.345, "(101)": 0.369, "(111)": 0.334}}, "PBEsol": {"rho_lambda_1e-16_ohm_m2": {"along a": 17.0, "along c": 66.0, "mean": 22.5}, "mean_speed_1e5_m_s": 9.65, "ballistic_conductance_1e15_S_m2": {"(001)": 0.15, "(100)": 0.414, "(110)": 0.371, "(101)": 0.393, "(111)": 0.36}}, "LAK": {"rho_lambda_1e-16_ohm_m2": {"along a": 18.0, "along c": 79.9, "mean": 24.3}, "mean_speed_1e5_m_s": 10.2, "ballistic_conductance_1e15_S_m2": {"(001)": 0.127, "(100)": 0.388, "(110)": 0.344, "(101)": 0.367, "(111)": 0.333}}, "HSE06": {"rho_lambda_1e-16_ohm_m2": {"along a": 18.3, "along c": 90.3, "mean": 24.9}, "mean_speed_1e5_m_s": 11.1, "ballistic_conductance_1e15_S_m2": {"(001)": 0.117, "(100)": 0.381, "(110)": 0.337, "(101)": 0.36, "(111)": 0.326}}, "r²SCAN with spin–orbit coupling": {"rho_lambda_1e-16_ohm_m2": {"along a": 20.5, "along c": 108.0, "mean": 28.1}, "mean_speed_1e5_m_s": 9.23, "ballistic_conductance_1e15_S_m2": {"(001)": 0.104, "(100)": 0.34, "(110)": 0.3, "(101)": 0.32, "(111)": 0.29}}}, "at_0_K": {"Hall_coefficient_1e-10_m3_C": {"r²SCAN": {"equal_mean_free_paths": {"field along a": -3.26, "field along c": 1.05, "mean": -1.82}, "equal_relaxation_times": {"field along a": -22.0, "field along c": -1.35, "mean": -15.1}}}, "largest_change_of_a_component_with_finer_meshes_and_sheets_in_r²SCAN": {"equal_mean_free_paths": {"1e-10_m3_C": 0.24, "percent_of_the_largest_component": 7.5}, "equal_relaxation_times": {"1e-10_m3_C": 0.34, "percent_of_the_largest_component": 1.5}}}, "copper_calculated_likewise": {"Hall_coefficient_at_295_K_1e-10_m3_C": {"with_the_phonons'_scattering": {"r²SCAN": -0.399, "PBEsol": -0.389, "RPBE": -0.477}, "equal_mean_free_paths": {"r²SCAN": -0.357, "PBEsol": -0.358, "LAK": -0.35, "HSE06": -0.375}, "equal_relaxation_times": {"r²SCAN": -0.452, "PBEsol": -0.453, "LAK": -0.444, "HSE06": -0.472}}, "transverse_magnetoresistance_at_100_T_nm_percent": {"r²SCAN": 0.027, "PBEsol": 0.027, "LAK": 0.027, "HSE06": 0.028}}, "structure_in_r²SCAN": {"conventional_cell": {"lengths_A": [4.2849, 4.2849, 10.7372], "angles_deg": [90.0, 90.0, 90.0]}, "primitive_vectors_A": [[4.2849, 0.0, 0.0], [0.0, 4.2849, 0.0], [0.0, 0.0, 10.7372]], "fractional_sites": [["Y", 0.5, 0.0, 0.2672], ["Y", 0.0, 0.5, 0.7328], ["Ag", 0.0, 0.0, 0.0], ["Ag", 0.5, 0.5, 0.0], ["Sb", 0.0, 0.0, 0.5], ["Sb", 0.5, 0.5, 0.5], ["Sb", 0.5, 0.0, 0.8198], ["Sb", 0.0, 0.5, 0.1802]]}, "notes_on_the_results": {"doubts": ["For a field along at least one axis, the Hall coefficient's sign depends on the scattering.", "At 0 K, finer settings move r²SCAN's Hall tensor for equal paths by over 5% of its largest component.", "In r²SCAN its bands' parts of the mean Hall coefficient for equal paths nearly cancel, so unequal scattering could change even its sign.", "In r²SCAN its ρλ differs 4.6-fold between directions, so a polycrystal's Hall coefficient can lie far from this mean."]}, "run_times": ["r²SCAN relaxation of the crystal, with a search for lower electronic states, in our DFT code (8 atoms): 89 s on 32 vCPUs (Intel Xeon).", "r²SCAN Fermi sheets at 295 K, with their orbits in a magnetic field, in our DFT code, in which at least one calculation stopped for want of memory: 113 s on 16 vCPUs (Intel Xeon).", "r²SCAN Fermi sheets at 295 K, with their orbits in a magnetic field, in our DFT code (8 atoms): 59 s on 16 vCPUs (Intel Xeon).", "r²SCAN Fermi sheets at 0 K, with their orbits in a magnetic field, in our DFT code, 2 runs (8 atoms): 41 to 78 s each on 16 vCPUs (Intel Xeon).", "PBEsol Fermi sheets at 295 K, with their orbits in a magnetic field, in our DFT code (8 atoms): 241 s on 16 vCPUs (Intel Xeon).", "LAK Fermi sheets at 295 K, with their orbits in a magnetic field, in our DFT code, in which at least one calculation stopped for want of memory: 59 s on 16 vCPUs (AMD EPYC).", "LAK Fermi sheets at 295 K, with their orbits in a magnetic field, in our DFT code (8 atoms): 100 s on 16 vCPUs (Intel Xeon).", "HSE06 Fermi sheets at 295 K, with their orbits in a magnetic field, in our DFT code, in which at least one calculation stopped for want of memory: 80 s on 16 vCPUs (Intel Xeon).", "HSE06 Fermi sheets at 295 K, with their orbits in a magnetic field, in our DFT code (8 atoms): 32 s on 16 vCPUs (AMD EPYC).", "r²SCAN with spin–orbit coupling Fermi sheets at 295 K, with their orbits in a magnetic field, in our DFT code, in which at least one calculation stopped for want of memory: 110 s on 16 vCPUs (AMD EPYC).", "r²SCAN with spin–orbit coupling Fermi sheets at 295 K, with their orbits in a magnetic field, in our DFT code (8 atoms): 83 s on 16 vCPUs (Intel Xeon).", "r²SCAN Fermi sheets at 295 K, for the sum over their triangles, in our DFT code (8 atoms): 333 s on 16 vCPUs (Intel Xeon).", "LAK Fermi sheets at 295 K, for the sum over their triangles, in our DFT code (8 atoms): 66 s on 16 vCPUs (AMD EPYC).", "HSE06 Fermi sheets at 295 K, for the sum over their triangles, in our DFT code (8 atoms): 35 s on 16 vCPUs (AMD EPYC).", "r²SCAN with spin–orbit coupling Fermi sheets at 295 K, for the sum over their triangles, in our DFT code (8 atoms): 65 s on 16 vCPUs (AMD EPYC)."]}